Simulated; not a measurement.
{"formula": "La3Mo2O10", "space_group": "P1", "property": "refractive index and optical absorption", "method": {"name": "r²SCAN+U by independent particles, moved to HSE06's gap, without excitons, local fields, phonons or spin–orbit coupling", "program": "dft", "known_error": "We have no test on magnets, and in our tests on 54 other crystals with direct gaps over 1.2 eV, it missed the refractive index measured below the gap by 3% on average."}, "notes": ["In a magnet one shift for all transitions is crude, and those within an ion's own shell, which colour many such crystals, are missing. r²SCAN+U misplaces the f levels of La, so the transitions from or to them are unreliable.", "The onsets share the error of HSE06's gap. In our one test on a magnet of a 4d or 5d metal HSE06's gap was about 2 eV wider than the measured one, and in 44 magnetic insulators of 3d metals it missed by 0.7 eV on average.", "Coordinates of k are in the reciprocal axes of the conventional cell.", "The remaining notes are on the crystal's structure and ground state.", "The gap in r²SCAN+U may be too narrow, but a U on Mo or W can also open a gap in a crystal that is really a metal.", "r²SCAN+U can choose the wrong magnetic order, or give one to a crystal that really has none.", "A U can give moments to a compound with one d electron that really has none, as it does the metal SrVO₃, and VO₂, whose ions really pair."], "caution": "Some of these results are doubtful; see the notes after them.", "values": {"refractive_index_at_long_wavelengths": 2.23, "electronic_permittivity": 4.97, "refractive_index_at_589_nm": 2.24, "refractive_index_at_589_nm_by_polarisation": {"at 30° from c": 2.18, "at 47° from a": 2.23, "at 42° from b": 2.32}, "birefringence_at_long_wavelengths": 0.114, "birefringence_at_589_nm": 0.148, "abbe_number": null, "onset_of_direct_absorption_at_1_per_μm_eV": 1.62, "onset_above_band_gap_eV": 0.12, "onset_of_direct_absorption_at_10_per_μm_eV": 3.89, "direct_absorption_at_589_nm_per_μm": 0.78, "efficiency_of_an_ideal_solar_cell_0.5_μm_thick_by_direct_absorption_percent": 12.8}, "structure": {"cell": {"a": 5.535, "b": 6.474, "c": 7.045, "alpha": 83.44, "beta": 67.57, "gamma": 67.5}, "sites": [["La", "1a", 0, 0, 0], ["La", "1a", 0.2412, 0.4241, 0.2128], ["La", "1a", 0.6198, 0.216, 0.5926], ["Mo", "1a", 0.4391, 0.853, 0.3791], ["Mo", "1a", 0.8017, 0.5679, 0.8273], ["O", "1a", 0.1057, 0.378, 0.8891], ["O", "1a", 0.1176, 0.0571, 0.3198], ["O", "1a", 0.3618, 0.951, 0.6388], ["O", "1a", 0.3874, 0.5741, 0.4345], ["O", "1a", 0.4368, 0.7031, 0.0108], ["O", "1a", 0.5785, 0.1291, 0.2955], ["O", "1a", 0.666, 0.2957, 0.9007], ["O", "1a", 0.8085, 0.7143, 0.1947], ["O", "1a", 0.8523, 0.498, 0.5741], ["O", "1a", 0.8558, 0.8282, 0.7761]], "relaxed_in": "r²SCAN+U (U = 2.7 eV on Mo)", "starting_structure": "a calculated one from the Alexandria database"}, "ground_state": {"method": "r²SCAN+U", "program": "dft", "energy_above_hull_meV_per_atom": 47, "magnetic_order": "ferromagnetic", "kind_of_order_is_decided_in_this_method": false}, "notes_on_the_results": {"notes": ["Every transition is moved up by 0.31 eV, which makes the least direct gap 1.60 eV, as in HSE06. The band gap in HSE06 is 1.50 eV, and without a phonon or the flip of a spin nothing is absorbed between the two.", "The transition across r²SCAN+U's least direct gap, at a point near k = (0.03, 0.25, −0.42), is weak: its Kane energy 2|p|²/m is 0.01 eV, as a mean over polarisations. No transition at that point up to 3.0 eV higher has a mean Kane energy of 1 eV.", "The polarisations' onsets lie close together: their spread, from where one reaches 1 per μm to where all do, is 0.03 eV.", "Up to 9 eV, the mean ε₂, smoothed, has peaks of 0.80 at 1.7 eV, 3.9 at 5.0 eV and 5.9 at 8.2 eV.", "Light of 589 nm lies above the direct gap, so the index there is the real part of a complex one, which we haven't tested and which can change fast with the wavelength. The mean index rises by 0.1229 from 656 to 486 nm, for an Abbe number of 10.1, which doesn't count, since the crystal absorbs at or near those wavelengths.", "Sunlight (AM1.5G) offers 29.0 mA/cm² above the band gap of 1.50 eV, of which a film 500 nm thick on a mirror, with no reflection at its front, absorbs 11.8. With only the radiative loss of a perfect absorber with that gap, a film's efficiency would be 12.8%.", "HSE06 can hold up moments and open a false gap in a compound of a 4d or 5d metal that is really a metal, as many ruthenates and molybdates are.", "The remaining notes are on the crystal's structure and ground state.", "Learned potentials relaxed some other structures of this formula and put them higher, and DFT didn't calculate them, so one may still be lower.", "The magnetic order is undecided, since the lowest states are too close to rank with confidence.", "The gap depends on the order: in r²SCAN+U and on the same k-points, another state, with opposed spins and no net moment, has a gap that is 0.07 eV wider."]}, "run_times": {"this_property": ["HSE06 single point with band energies, 2 runs (15 atoms, 36 k-points, bands at 4 k-points, spin-polarised): 3.6 to 3.7 min each on 16 vCPUs (AMD EPYC).", "PBEsol+U single point, 2 runs (15 atoms, 12 k-points, spin-polarised): 15 to 18 s each on 4 vCPUs (AMD EPYC).", "PBEsol+U search for the lowest filling of the orbitals (15 atoms, 12 k-points, spin-polarised, light settings): 43 s on 4 vCPUs (AMD EPYC).", "r²SCAN+U single point with independent-particle optics, 2 runs (15 atoms, 192 k-points, spin-polarised): 87 s (1 k-point for the optics, 66 empty bands) and 14 min (93 empty bands) on 16 vCPUs (AMD EPYC).", "Together these used 6.2 vCPU-hours."]}}